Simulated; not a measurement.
{"formula": "Ga5P3Se3", "space_group": "Pmm2", "property": "spin–orbit splittings at the band edges", "method": {"name": "r²SCAN with spin–orbit coupling", "program": "dft", "known_error": "In our tests on 11 semiconductors with no atom heavier than tellurium, r²SCAN's split-off energies were typically 5% under the measured ones (in Carrier and Wei, arXiv:cond-mat/0403409), while its gaps are usually too narrow, and its spin splittings have had only one test against measurement (Sakano et al., arXiv:1205.3005)."}, "notes": ["The bands, and so the gap, were made self-consistent with spin–orbit coupling, with no atom moved.", "Coordinates of k are in the reciprocal axes of the conventional cell."], "structure": {"cell": {"a": 3.86, "b": 11.578, "c": 5.509}, "sites": [["Ga", "1a", 0, 0, 0], ["Ga", "2g", 0, 0.3365, 0.0084], ["Ga", "2h", 0.5, 0.1632, 0.4969], ["P", "1c", 0.5, 0, 0.7516], ["P", "2g", 0, 0.1667, 0.2493], ["Se", "1b", 0, 0.5, 0.2591], ["Se", "2h", 0.5, 0.3412, 0.7306]], "relaxed_in": "r²SCAN", "starting_structure": "a calculated one, made by putting other elements into a structure from the Materials Project or the Crystallography Open Database and relaxing it with the learned potential PET-OMat"}, "values": {"r²SCAN_gap_without_the_coupling_eV": 1.08, "r²SCAN_gap_with_the_coupling_eV": 1.07, "valence_top_at": "near k = (0, 0.08, 0)", "conduction_bottom_at": "zone-boundary point k = (0, 0.5, 0.5)", "valence_spin_splitting_meV": 2, "valence_spin_splitting_coefficient_α_eV_Å": "under 0.05", "conduction_spin_splitting_meV": 0, "conduction_spin_splitting_coefficient_α_eV_Å": 0.14}, "ground_state": {"method": "r²SCAN", "program": "dft", "energy_above_hull_meV_per_atom": 6, "magnetic_order": "none"}, "notes_on_the_results": {"notes": ["Without the coupling, neither edge is a threefold level that lies clear of the other bands, so no split-off energy is given.", "Spins at the valence edge: the band's two branches lie 2.4 meV apart. The edge lies 0.045 Å⁻¹ from Γ, where time reversal makes them meet, and under 1 meV higher than the band there. Near Γ they have no splitting that is linear in k, or one with a coefficient under 0.05 eV Å. The fit gives about 0.034, which is too small to be resolved here.", "Spins at the conduction edge: the band's two branches lie within 1 meV of each other. Near the zone-boundary point k = (0, 0.5, 0.5) they part by 2αk, with a linear coefficient α of 0.14 eV Å along [1 0 0], 0.07 along [0 1 0], and next to nothing at right angles to both. The spins circle round the point at right angles to k, in Rashba's pattern. Their component along any one axis makes up at most 79% of their squared length, with each direction of k weighted by its splitting squared. Rashba's pattern makes up 91% of the spins' squared length, with the same weights.", "The remaining notes are on the crystal's structure and ground state.", "At its size, the gap in r²SCAN is typically 20 to 40% too narrow, by our tests, and can be under half the real one."]}, "run_times": {"this_property": ["r²SCAN+SOC single point with band energies (11 atoms, 32 k-points, with a search for the band edges over many further k-points): 57 s on 16 vCPUs (AMD EPYC)."]}}